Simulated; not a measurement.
{"formula": "Sr4Hf3SnO12", "space_group": "P-1", "property": "point defect", "of": {"defect": "Sb on Sn's site"}, "method": {"name": "HSE06 supercell at one k-point, with the atoms held where r²SCAN left them after a search in PBEsol, and corrected for its size", "program": "VASP 6.6.1, with our DFT code for the band gap and the permittivities, and pydefect 0.10.1 for the correction"}, "notes": ["Charges from +1 to −1 were calculated, in a supercell of 80 atoms whose images lie 11.5 Å apart. There, at one mean-value k-point, away from Γ, VASP relaxed ten defect structures with PBEsol, and then, with r²SCAN, the best at each charge that the defect held. A relaxation stops, often at its first step in the second functional, once it is predicted to gain under 4 meV more in the first or 8 meV in the second, and that gain is counted. One that runs out of steps may have up to 50 meV left. The size correction (after Kumagai and Oba) uses a static permittivity of 23 to 28 by axis.", "VASP then ran HSE06 on three of the defect's structures and on the perfect cell, with the atoms held. Those are the states that were stable in r²SCAN or might become so, and the hybrid hasn't tested any other charge. The valence-band top is the perfect cell's highest level, moved by r²SCAN's step from its k-point to the true top, and the gap of 5.9 eV is HSE06's by our DFT code. These values leave out spin–orbit coupling, which hardly changes the ground state's gap.", "Only the nearest neighbours are listed, so longer bonds may be left out.", "The remaining notes are on the crystal's structure and ground state.", "The gap in r²SCAN is typically 20 to 30% too narrow, by our tests."], "caution": "Some of these results are doubtful; see the notes after them.", "values": {"host_band_gap_eV": 5.93, "stable_charges": [1, -1], "transition_levels": [{"charges": "+1/-1", "above_valence_band_eV": 4.31, "below_conduction_band_eV": 1.62}]}, "structure": {"cell": {"a": 5.757, "b": 5.779, "c": 8.146, "alpha": 90.03, "beta": 90.02, "gamma": 90.03}, "sites": [["Sr", "2i", 0.0061, 0.5249, 0.2511], ["Sr", "2i", 0.4955, 0.0256, 0.2514], ["Hf", "1a", 0, 0, 0], ["Hf", "1b", 0, 0, 0.5], ["Hf", "1e", 0.5, 0.5, 0], ["Sn", "1h", 0.5, 0.5, 0.5], ["O", "2i", 0.0668, 0.0145, 0.7498], ["O", "2i", 0.215, 0.285, 0.035], ["O", "2i", 0.2227, 0.2787, 0.4638], ["O", "2i", 0.2792, 0.7775, 0.4647], ["O", "2i", 0.2851, 0.7848, 0.0346], ["O", "2i", 0.4323, 0.5134, 0.749]], "relaxed_in": "r²SCAN", "starting_structure": "a guess, made by putting other elements into another crystal's structure, and relaxing or resizing it with learned potentials"}, "ground_state": {"method": "r²SCAN", "program": "our DFT code", "energy_above_hull_meV_per_atom": 0, "magnetic_order": "none"}, "notes_on_the_results": {"notes": ["As the Fermi level rises through the gap, the defect's charge goes from +1 to −1. (+1/−1) lies 4.31 eV above the valence-band top and 1.62 eV below the conduction-band bottom. It takes more than one electron at once (negative U), and there the charge 0 lies 0.37 eV higher.", "Counting from the valence-band top, the study from r²SCAN's energies, in the same gap, has (+1/−1) at 4.32 eV.", "At a charge of +1, it has 6 O at 2.00 Å, where Sn had 6 O at 2.07 Å. At a charge of −1, it has 6 O at 2.19 to 2.25 Å, where Sn had 6 O at 2.07 Å.", "HSE06 often makes so wide a gap too narrow, by a few tenths of an eV or, in the widest, by over 2 eV, so levels may lie further from one edge or both than is given, and one just inside the true gap may be missed."], "on_the_method": {"known_error": "Twenty donors' levels were 0.13 eV from measured ones on average, but the eight deeper than 0.1 eV were 0.3 off and the worst 1.2."}}, "run_times": {"this_property": ["Our DFT code, r²SCAN single point (20 atoms, 36 k-points): 15 s on 4 vCPUs (Intel Xeon).", "Our DFT code, HSE06 single point with band energies (20 atoms, 24 k-points, bands at 2 k-points): 1.9 min on 16 vCPUs (AMD EPYC).", "Our DFT code, r²SCAN single point with band energies (20 atoms, 64 k-points, bands at 4 k-points): 11 s on 16 vCPUs (AMD EPYC).", "Our DFT code, r²SCAN DFPT Γ-point phonons, permittivity and Born charges with their ground state (20 atoms, 36 k-points, further k-points of its own for the field's response): 65 s on 16 vCPUs (AMD EPYC).", "pydefect, finite-size charge corrections, 11 runs: 2 to 3 s each on 4 vCPUs (AMD EPYC), summing to 25 s.", "Its runs, timed or not, include those on the perfect crystal, and the semilocal search for the defect's structures."]}}